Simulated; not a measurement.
{"formula": "Y2O2(CO3)", "space_group": "Cmcm", "property": "band gap", "method": {"name": "HSE06, without phonons or spin–orbit coupling, but for the values that name the coupling", "program": "dft"}, "notes": ["HSE06's band edges were sought on its k-mesh, at points where the ground state's bands lie at or near their edges, and where its own levels pointed to a narrower gap. So a place that symmetry doesn't fix is usually taken from those bands, and is only rough.", "Coordinates of k are in the reciprocal axes of the conventional cell."], "caution": "The crystal's structure or ground state is in some doubt; see the notes after the results.", "values": {"band_gap_eV": 6.03, "gap_type": "direct", "valence_top_at": "near k = (0.3, 1, 0)", "conduction_bottom_at": "near k = (0.3, 1, 0)", "least_direct_gap_eV": 6.03, "band_gap_with_spin_orbit_eV": 6.03}, "structure": {"cell": {"a": 3.766, "b": 6.834, "c": 15.062}, "sites": [["Y", "8f", 0, 0.1654, 0.0933], ["C", "4c", 0, 0.428, 0.25], ["O", "4c", 0, 0.2425, 0.25], ["O", "8f", 0, 0.1633, 0.5576], ["O", "8f", 0, 0.4837, 0.6744]], "relaxed_in": "r²SCAN", "starting_structure": "a calculated one, made by putting other elements into a structure from the Materials Project or the Crystallography Open Database and relaxing it with the learned potential PET-OMat"}, "ground_state": {"method": "r²SCAN", "program": "dft", "energy_above_hull_meV_per_atom": 32, "band_gap_eV": 4.83, "magnetic_order": "none"}, "notes_on_the_results": {"notes": ["Spin–orbit coupling doesn't change the gap in r²SCAN on this structure, and so is taken not to change HSE06's.", "The remaining notes are on the crystal's structure and ground state.", "The crystal lies 32 meV per atom above another structure of this formula, one built by analogy with a form of La₂CO₅, in space group C2/c."], "on_the_method": {"known_error": "In our tests on 19 crystals other than halides to which it gave over 6 eV, HSE06 missed the measured gap, mostly an edge of absorption, by 0.65 eV on average, and was usually too narrow."}}, "run_times": {"this_property": ["HSE06 single point with band energies (16 atoms, 30 k-points, bands at 7 k-points): 17 s on 16 vCPUs (AMD EPYC).", "r²SCAN+SOC single point with band energies (16 atoms, 48 k-points, with a search for the band edges over many further k-points): 11 s on 16 vCPUs (AMD EPYC).", "Together these used 7.5 vCPU-minutes.", "Of these, the runs added for a study of the band edges with spin–orbit coupling (methods run: r²SCAN+SOC) used 2.9 vCPU-minutes.", "A calculation may also rest on runs that weren't added for it."]}}